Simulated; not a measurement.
{"formula": "MgPd2Zn2Ga2", "space_group": "R-3m", "property": "Bader charges", "method": {"name": "r²SCAN, with Bader's analysis of the density", "program": "our DFT code", "known_error": "In our tests on over 100 crystals, our DFT code's and VASP's mean charges of an element differed by 0.01 e in the median, and by about 0.3 e at most, in perchlorates, where our DFT code's match a calculation with all the electrons."}, "notes": ["A Bader charge is not an oxidation state: in a salt it's usually smaller, and in an alloy it also counts how the atoms share the space.", "Our own script averages the atoms' charges, and gives any maximum of the density on a bond between two like atoms of a non-metal or metalloid to those atoms.", "Electrons between the atoms, as in an electride, count as an atom's unless the density has a maximum there."], "structure": {"cell": {"a": 4.332, "c": 20.238}, "sites": [["Mg", "3a", 0, 0, 0], ["Pd", "6c", 0, 0, 0.2621], ["Zn", "6c", 0, 0, 0.1359], ["Ga", "6c", 0, 0, 0.4044]], "relaxed_in": "r²SCAN", "starting_structure": "a calculated one from the Alexandria database"}, "values": {"mean_charges_e": {"Mg": 1.62, "Pd": -1.13, "Zn": 0.24, "Ga": 0.08}, "mean_basin_volumes_Å3": {"Mg": 5.5, "Pd": 21.0, "Zn": 14.5, "Ga": 16.5}}, "ground_state": {"method": "r²SCAN", "program": "our DFT code", "energy_above_hull_meV_per_atom": 39, "magnetic_order": "none"}, "run_times": {"this_property": ["Our DFT code, r²SCAN single point with Bader charges (7 atoms, 864 k-points): 20 s on 4 vCPUs (AMD EPYC)."]}}